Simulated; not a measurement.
{"material": "amorphous Hf₈₀Al₂₀ oxynitride with 50% N", "nominal_atomic_percent": {"Al": 7.94, "Hf": 31.75, "N": 30.16, "O": 30.16}, "how_its_cells_were_made": "The learned potential PET-MAD-S 1.6 cooled 6 melts of about 99 atoms (starting temperature 3900 to 4500 K) at 86 to 99 K/ps, with its pressure corrected to DFT's, to 45% of their starting temperature, and then to 300 K in a few ps. VASP, in r²SCAN+rVV10 without spin, then relaxed each glass's atoms and volume at 0 K. Springs kept the hot anions from pairing. So fast a quench leaves more disorder than a real glass has, and the composition may really crystallise or unmix.", "cell": "Number 3 of 6. One cell's values scatter about the glass's.", "atoms_in_the_cell": {"Al": 8, "Hf": 32, "N": 30, "O": 31}, "structure": {"method": "A learned potential's quench, last relaxed in r²SCAN+rVV10 by our DFT code.", "cubic_cell_side_angstrom": 10.729, "positions_angstrom": {"Al": [[2.17, 8.37, 7.48], [2.75, 10.15, 4.0], [0.06, 8.34, 9.69], [5.31, 1.32, 3.77], [3.93, 4.81, 6.82], [6.11, 4.4, 8.85], [4.77, 1.45, 8.89], [0.85, 8.75, 5.23]], "Hf": [[0.55, 3.1, 0.56], [2.0, 2.3, 7.83], [0.28, 4.74, 3.53], [8.19, 4.28, 0.86], [0.29, 10.4, 2.25], [5.88, 7.18, 6.79], [9.91, 10.25, 7.93], [8.6, 1.15, 0.34], [0.08, 1.29, 5.4], [2.78, 2.53, 4.09], [7.14, 9.97, 8.79], [5.72, 6.09, 1.1], [2.66, 6.5, 4.57], [5.3, 2.37, 1.04], [0.76, 5.76, 7.69], [3.01, 4.89, 1.97], [8.08, 10.18, 5.02], [5.55, 4.69, 4.27], [4.31, 7.57, 9.34], [2.43, 0.05, 10.0], [2.36, 8.1, 1.64], [3.28, 4.85, 9.66], [8.42, 2.33, 3.91], [8.22, 6.9, 9.34], [8.05, 8.53, 1.44], [5.75, 7.88, 3.75], [4.32, 10.42, 6.52], [8.4, 5.4, 5.71], [6.49, 2.36, 6.37], [0.07, 6.21, 0.7], [9.21, 2.73, 8.23], [5.09, 9.92, 1.07]], "N": [[8.69, 0.84, 8.99], [4.27, 6.28, 5.7], [4.62, 2.97, 3.1], [10.37, 6.53, 9.27], [6.29, 8.1, 8.87], [1.62, 4.8, 0.06], [1.53, 6.29, 2.43], [1.23, 7.23, 6.22], [2.29, 4.59, 4.42], [6.91, 5.32, 10.2], [3.25, 0.74, 8.06], [1.42, 8.85, 3.49], [9.49, 3.2, 10.16], [7.43, 3.79, 4.95], [6.85, 1.06, 4.68], [1.1, 9.5, 8.65], [5.92, 0.66, 7.65], [3.79, 6.5, 0.33], [0.61, 8.28, 0.7], [6.78, 6.48, 4.91], [10.08, 4.49, 1.76], [4.84, 3.46, 5.92], [4.89, 5.71, 8.22], [9.03, 8.89, 9.32], [4.42, 0.89, 10.62], [3.93, 0.67, 4.7], [6.07, 8.07, 1.59], [2.34, 4.35, 7.78], [4.48, 6.18, 3.02], [8.66, 6.7, 0.81]], "O": [[9.17, 10.15, 1.45], [3.95, 8.63, 7.57], [10.4, 9.92, 5.85], [6.93, 2.51, 10.69], [1.83, 3.16, 2.3], [2.39, 6.92, 8.67], [6.99, 10.2, 0.16], [1.81, 2.22, 5.85], [4.34, 4.08, 0.59], [8.17, 2.41, 1.99], [10.56, 1.3, 1.14], [10.33, 2.96, 4.32], [0.16, 1.47, 7.58], [9.98, 4.47, 7.13], [1.65, 1.95, 9.87], [5.67, 8.98, 5.54], [5.72, 0.68, 2.21], [8.11, 9.61, 6.94], [7.71, 8.83, 3.53], [4.73, 3.21, 8.96], [7.72, 6.31, 7.42], [9.85, 5.95, 4.53], [8.86, 1.59, 6.15], [2.05, 10.48, 1.27], [3.6, 9.07, 10.6], [1.43, 0.78, 3.76], [4.0, 9.23, 2.86], [9.5, 0.43, 3.85], [7.33, 3.48, 7.87], [6.67, 4.68, 2.23], [2.39, 9.59, 5.83]]}}, "density": {"method": "The volume that VASP's r²SCAN+rVV10 gave after the learned potential's quench.", "known_error": "It was 4% from the measured density (root mean square) in 45 oxide glasses and dense films.", "g_per_cm3": 9.2}, "thermal_conductivity": {"method": "Calculated by the harmonic theory of Allen and Feldman, in r²SCAN+rVV10 without spin, by our plane-wave PAW DFT code. That relaxed the cell's atoms again at its volume, to 0.003 eV/Å, and found its force constants by perturbation theory, at 500 eV and Γ. They were interpolated to 4×4×4 wavevectors, with the long-ranged forces of the Born charges. A mode's diffusivity sums its couplings to the others by the heat flux, and we gave that sum's delta function a Gaussian's standard deviation of 1.2 meV, which is four spacings of the lower half of the modes. The modes have Bose–Einstein statistics, and the structure is frozen at every temperature. Anharmonicity, the long free paths of sound waves, any electrons' heat and a film's interfaces are left out.", "known_error": "It usually reads low, and it failed its check on films. For about 55 bulk oxide glasses at room temperature, it gave a median 0.8 of the measured value, and 0.65 to 1.1 for eight in ten. About a quarter of those were measured as diffusivities, which we multiplied by our own heat capacities. For 19 oxide and nitride films the median was 0.8 too, but that range was 0.5 to 1.6, and it predicted the changes between one laboratory's films no better than assuming none. In–Zn and In–Ga–Zn oxides read 0.45 to 0.75, and no oxide of Hf or Zr could be checked. Other temperatures are nearly unchecked, and the cold values can be much lower still, as Si₃N₄'s was at 100 K.", "at_300_k_w_per_m_k": 0.81, "along_x_y_and_z_at_300_k_w_per_m_k": [0.813, 0.792, 0.824], "by_temperature_w_per_m_k": {"100 K": 0.39, "150 K": 0.535, "200 K": 0.653, "250 K": 0.743, "300 K": 0.81, "400 K": 0.896, "500 K": 0.946, "600 K": 0.976}}, "dielectric_response": {"method": "Perturbation theory in r²SCAN+rVV10 by our DFT code, on a shifted 2×2×2 mesh, with the ions' part from the harmonic modes at Γ. One soft mode can dominate that part in a cell.", "known_error": "These weren't themselves checked against measurements. In 356 oxide cells both constants were a median 2% above those of a method in VASP, whose static constant erred by about 25% against measured oxides. That one was 1.6 to 1.8 times too high for five of nine films with much La or Zr, and only 0.4 to 0.6 of the four highest measured constants, those of Nb₂O₅, SrTa₂O₆, LaLuO₃ and a bismuth borate.", "electronic_dielectric_constant": 5.71, "static_dielectric_constant": 26.6, "mean_born_charges_e": {"Al": 2.79, "Hf": 4.9, "N": -3.2, "O": -2.68}}, "run_times": ["r²SCAN+rVV10 relaxation, perturbation theory with a field and Allen–Feldman sums in our DFT code (101 atoms): 846 s on 16 vCPUs (AMD EPYC)."]}